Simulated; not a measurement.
{"formula": "TiAl", "space_group": "P4/mmm", "property": "core-level binding energy in X-ray photoemission", "of": {"line": "Ti 2p3/2"}, "method": {"name": "HSE06 without the valence electrons' spin–orbit coupling, with a core electron lifted to the Fermi level on one atom in a supercell of 32 atoms, and the valence electrons relaxed (ΔSCF)", "program": "dft", "known_error": "In our tests without moments, this calculation in HSE06 missed 25 measured lines of B to Ti by 0.45 eV on average, mostly on the low side."}, "notes": ["Whether the hole leaves its atom in the same spin state wasn't checked.", "The energies are the calculation's own, with no measured line to set their scale. In the supercell, the DFT code's search for a lower state of the electrons was off. Satellites, vibrations and surfaces are left out."], "caution": "Some of these results are doubtful; see the notes after them.", "structure": {"cell": {"a": 2.81, "c": 4.075}, "sites": [["Ti", "1a", 0, 0, 0], ["Al", "1d", 0.5, 0.5, 0.5]], "relaxed_in": "r²SCAN", "starting_structure": "a calculated one from the Materials Project"}, "values": {"binding_energy_from_the_fermi_level_eV": null, "counted_from": "the Fermi level"}, "ground_state": {"method": "r²SCAN", "program": "dft", "energy_above_hull_meV_per_atom": 0, "magnetic_order": "antiferromagnetic", "kind_of_order_is_decided_in_this_method": false}, "notes_on_the_results": {"notes": ["Without any hole, the electrons ended with other moments in HSE06, and so not in the crystal's own state. These numbers are that other state's, and aren't counted as this crystal's values.", "These are the figures that aren't counted. Ti 452.59 eV.", "The spins were started in the crystal's antiferromagnetic order. The calculated moment on Ti, if it is real, would split the line into a multiplet. The hole's spin is lined up with it in the cheaper way, and only that one energy is given.", "The remaining notes are on the crystal's structure and ground state.", "The magnetic order is undecided, since the lowest states are too close to rank with confidence. Only some starts reach its moments, and DFT often gives such a metal moments that the real one lacks, so this one's may not be real."]}, "run_times": {"this_property": ["HSE06 single point (4 atoms, 600 k-points, spin-polarised): 4.6 min on 16 vCPUs (AMD EPYC).", "HSE06 ΔSCF core-level binding energy from a ground state and a core-hole run (32 atoms, 75 k-points, spin-polarised): 26 min on 32 vCPUs (AMD EPYC).", "r²SCAN single point (4 atoms, 600 k-points, spin-polarised): 5 s on 4 vCPUs (AMD EPYC).", "r²SCAN ΔSCF core-level binding energy from a ground state and a core-hole run, with its final state rejected (32 atoms, 75 k-points, spin-polarised): 61 s on 16 vCPUs (AMD EPYC).", "Together these used 15 vCPU-hours."]}}